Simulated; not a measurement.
{"formula": "Ag3Bi3NpS8", "space_group": "R-3m", "property": "electric field gradients and quadrupole couplings", "method": {"name": "r²SCAN", "program": "dft", "known_error": "In our tests on 74 crystals, none a known magnet or with a U, 83 quadrupole couplings lay typically 10% from the measured ones, but small ones can be far off, and in four salts with nearly degenerate d orbitals Fe's Mössbauer splittings were mostly 1.6 to 3 times too large."}, "notes": ["The gradients are for atoms at rest. Vzz is the tensor's principal value of largest size. A coupling is the size of eQVzz/h, for the isotope's tabulated quadrupole moment Q (Stone, IAEA, INDC(NDS)-0833, 2021, and for Bi arXiv:2503.19488). A site's number counts its element's sites in the structure's order. The gradients are calculated with harder PAW data than usual, which can change the gradients at elements other than Bi by about a tenth.", "Spin–orbit coupling is left out, which can move the gradients at and beside Bi and Np. In our tests it moved some heavy elements' by next to nothing, and Bi's in Bi₂Se₃ by over half.", "The gradients are those of the magnetic state, whose order, uneven filling of the orbitals or slight distortion can give a site a gradient or an asymmetry that the structure's symmetry forbids. Where it makes a site's atoms differ, the largest is given. An NQR line leaves out the hyperfine field of that order, which would split it.", "The remaining notes are on the crystal's structure and ground state.", "A partly filled 5f shell has several states in r²SCAN, and a calculation can end in one that is up to 0.1 eV per atom above the lowest, with another gap and another ranking of the magnetic orders.", "The ground state's moments on neptunium are the spins alone, without the orbital moments that spin–orbit coupling brings. The real moments on neptunium, and their order, may be quite different, or they may vanish.", "r²SCAN puts the filled 5f levels of neptunium too high and the empty ones too low, so the real gap may be much wider than r²SCAN's. The ground state leaves out spin–orbit coupling, which may narrow or close its gap.", "r²SCAN can choose the wrong magnetic order, or give one to a crystal that really has none."], "caution": "The crystal's structure or ground state is in some doubt; see the notes after the results.", "values": {"sites": {"Ag": {"Vzz_1e21_V_per_m2": -1.35, "asymmetry": 0.64}, "Bi": {"Vzz_1e21_V_per_m2": -3.78, "asymmetry": 0.37, "Vzz_axis": "at 55° to its shortest bond (to S)", "isotope": "209Bi", "quadrupole_coupling_size_MHz": 38.6, "highest_NQR_line_MHz": 6.35}, "Np": {"Vzz_1e21_V_per_m2": null}, "S1": {"Vzz_1e21_V_per_m2": -1.4, "asymmetry": 0.0, "isotope": "33S", "quadrupole_coupling_size_MHz": 2.34, "highest_NQR_line_MHz": 1.17}, "S2": {"Vzz_1e21_V_per_m2": -8.49, "asymmetry": 0.12, "isotope": "33S", "quadrupole_coupling_size_MHz": 14.2, "highest_NQR_line_MHz": 7.14}}}, "structure": {"cell": {"a": 8.108, "c": 18.572}, "sites": [["Ag", "9d", 0.5, 0, 0.5], ["Bi", "9e", 0.5, 0, 0], ["Np", "3a", 0, 0, 0], ["S", "6c", 0, 0, 0.2468], ["S", "18h", 0.1604, 0.8396, 0.0819]], "relaxed_in": "r²SCAN", "starting_structure": "a calculated one from the Alexandria database"}, "ground_state": {"method": "r²SCAN", "program": "dft", "energy_above_hull_meV_per_atom": 8, "magnetic_order": "ferromagnetic", "kind_of_order_is_decided_in_this_method": false}, "notes_on_the_results": {"notes": ["In 10²¹ V/m², Vzz comes out as +15.0 (asymmetry 0.00) at Np. That isn't given as a value, since the f shell may be partly filled, and this calculation can't be relied on for which of its orbitals are filled.", "By Löwdin's projections, Bi's p orbital along the axis of Vzz holds 0.73 electrons, and the two across it 0.71 each on average. These counts move charge from anions to cations, so they compare only between sites with like neighbours, and to about 0.03 electron. In our tests an imbalance of under 0.2 electron followed the gradient poorly.", "The remaining notes are on the crystal's structure and ground state.", "The magnetic order is undecided, since the states that were compared may fill their orbitals differently."]}, "run_times": {"this_property": ["r²SCAN single point with electric field gradients (15 atoms, 5×5×5 k-mesh, spin-polarised, 800 eV cutoff): 1.9 min on 16 vCPUs (Intel Xeon).", "r²SCAN single point (15 atoms, 5×5×5 k-mesh, spin-polarised): 55 s on 16 vCPUs (Intel Xeon).", "Together these used 44 vCPU-minutes."]}}